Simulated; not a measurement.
{"material": "amorphous SiO₂/largely crystalline HfO₂ with an oxide layer of 50% Y and 50% Zr", "family": "dipole layers between amorphous silica and largely crystalline hafnia", "design": {"dopant": "Y", "codopant": "Zr", "share": 50}, "added_cations_1e14_per_cm2": {"Y": 3.63, "Zr": 3.63}, "method": "Learned potentials made this structure. NEP89 quenched the two films, and PET-MAD relaxed them, and then, with every mass set to 25 u, melted the middle of the stack at 5000 K, held it at 3200 K for 4.5 ps, cooled it to 1400 K in 9 ps and then to 100 K, and relaxed it. r²SCAN at 500 eV (PAW, Γ point, dipole correction) then relaxed it for up to 12 steps, towards 0.12 eV/Å. Atoms tagged 0 stayed where the potentials put them, and those tagged 2 moved as one body. The undoped stacks' and crystalline oxides' values were calculated beforehand in the DFT code, with the same PAW files. A threshold shift is the vacuum step of a blank, which is the same stack with a layer of HfO₂, less this stack's.", "check_against_measurements": "This method missed its check: for six elements, differences between mean shifts were 0.32 V off, where 0.25 was allowed and predicting no change gives 0.44. That supports a large change's direction, and not its size. The other quantities are unchecked. Measured with Y alone, in other stacks: −0.14 V for 0.1 nm of its oxide, and −0.22 V for 0.7 nm (Zheng et al., IEEE Transactions on Electron Devices, 2022). No measured shift was compared for Zr.", "limits": "There is no silicon channel, gate metal or fixed charge, and the layer was put at the interface by hand. The potentials have no explicit long-range electrostatics. PET-MAD's energies favour large dipoles more than r²SCAN's do, so it probably exaggerates differences between layers. The slab's free faces can set its gap. The melt's height is fixed by an assumed volume for each oxide, which the added thickness mostly repeats.", "note": "This is one small glass. Its step scatters from glass to glass by 0.6 to 1.2 V, depending on the layer, so only the mean of many is a prediction. A state's shares are as the DFT code divides it among the atoms, and another division would give other shares.", "zero_of_the_shifts": "The blank only adds HfO₂ to HfO₂, which should shift nothing, yet its vacuum step lies 0.26 ± 0.05 V from that of the stack with no layer, for an unknown cause. So the zero of these shifts is unsure by about that much, and those from the blank were mostly more negative than the measured ones.", "threshold_shift_of_all_cells_V": {"mean": -0.286, "standard_error": 0.068, "cells": 128, "mean_from_the_stack_with_no_layer": -0.021}, "r2SCAN": {"vacuum_step_hafnia_less_silica_eV": 0.078, "slab_gap_eV": 2.419, "highest_filled_state_shares": {"O": 0.95, "Si": 0.0, "Hf": 0.04, "Y": 0.0, "Zr": 0.0}, "lowest_empty_state_shares": {"O": 0.53, "Si": 0.46, "Hf": 0.0, "Y": 0.0, "Zr": 0.0}, "threshold_shift_V": -2.022, "largest_force_left_eV_per_angstrom": 0.072, "dopants": {"Y": {"effective_coordination_number": 5.18, "oxygen_bond_angstrom": 2.254, "share_of_its_oxygens_on_Si": 0.48, "share_of_its_oxygens_on_Hf": 0.57}, "Zr": {"effective_coordination_number": 5.79, "oxygen_bond_angstrom": 2.09, "share_of_its_oxygens_on_Si": 0.18, "share_of_its_oxygens_on_Hf": 0.82}}, "Si_O_Si_bridges": 42, "oxygens_on_one_Si": 11, "O_O_bonds": 0}, "structure_from_the_learned_potentials": {"cell_angstrom": [10.5, 10.5, 29.0], "elements": "O O O O O Si Si O Si Si Si Si O O O O O O Si O O O Si O Si Si O Si Si O O O O O O Si O O O O Si O O O O Si Si Si O O O Si Si Si O O O O O O O Si O O O Si O O Si Si O O Hf Hf O Hf Hf O Hf O O O O O Hf O O O O Hf O O Hf Hf Hf Hf Hf O Hf O O Hf Hf O O O O O O O O Hf O O Hf O Hf O O O O O Hf O O Hf O O O O O Hf O O O O Hf O Hf O O O Hf O O O O Y O O O Zr O O O O Y O O Zr Zr Y O Y Zr O", "tags": "1110001010101101001111000100110001011100111010110101001111011100011100002121211222111211111221211111222121112222222222212111111221222111211212221111111111111111111111", "positions_angstrom": [[7.068, 1.327, 11.249], [1.201, 7.908, 9.5], [8.293, 9.039, 16.212], [3.056, 2.138, 5.279], [9.836, 2.84, 7.572], [6.588, 8.017, 8.529], [5.84, 7.763, 14.118], [6.633, 6.939, 7.325], [2.754, 8.275, 9.331], [5.746, 5.693, 6.837], [5.989, 4.171, 12.568], [9.728, 3.36, 6.018], [8.781, 10.074, 10.692], [8.861, 0.986, 16.452], [7.892, 8.933, 8.374], [1.832, 0.458, 11.475], [4.562, 0.267, 6.447], [6.863, 2.815, 7.512], [6.689, 6.662, 11.49], [9.811, 1.568, 11.865], [6.05, 5.184, 11.272], [6.665, 7.405, 10.017], [1.737, 2.535, 6.113], [1.404, 1.349, 7.189], [3.181, 6.99, 6.692], [0.718, 6.41, 9.931], [0.522, 5.616, 8.521], [4.098, 9.515, 7.313], [8.415, 0.752, 11.954], [9.003, 6.537, 16.54], [2.936, 9.624, 8.465], [5.341, 8.984, 8.202], [10.031, 4.957, 6.143], [7.447, 3.781, 13.065], [1.696, 6.51, 6.291], [0.786, 1.661, 11.222], [3.304, 8.688, 10.799], [10.277, 7.357, 13.739], [3.284, 7.019, 8.327], [5.412, 4.876, 8.198], [3.246, 10.071, 11.71], [0.553, 1.735, 9.634], [5.273, 4.923, 13.798], [1.871, 3.975, 6.881], [1.494, 3.015, 11.798], [6.883, 3.196, 5.917], [9.702, 6.512, 12.508], [1.392, 4.645, 12.201], [3.531, 8.483, 6.19], [2.501, 4.732, 13.361], [0.426, 2.668, 5.157], [7.726, 7.527, 16.383], [5.512, 3.273, 8.312], [0.095, 1.511, 8.145], [10.0, 6.823, 10.889], [8.078, 6.536, 12.319], [1.737, 5.512, 10.847], [10.376, 4.994, 12.638], [6.562, 4.777, 5.788], [4.47, 0.53, 11.13], [8.157, 0.268, 13.42], [8.753, 9.973, 9.144], [9.449, 0.382, 8.047], [4.343, 6.039, 6.112], [8.344, 2.953, 5.31], [5.504, 1.761, 11.117], [5.473, 2.625, 9.756], [6.775, 7.242, 17.681], [0.892, 5.282, 6.983], [4.426, 1.811, 6.07], [4.299, 2.592, 7.493], [5.72, 2.302, 5.222], [7.32, 1.612, 23.413], [0.363, 2.553, 19.717], [2.067, 0.469, 23.832], [0.257, 7.788, 19.724], [3.819, 1.619, 23.412], [7.316, 9.755, 18.564], [9.165, 10.406, 18.212], [2.064, 5.722, 23.84], [0.317, 2.872, 21.834], [9.067, 8.162, 23.782], [5.521, 9.229, 20.219], [0.801, 2.157, 14.75], [3.757, 2.556, 19.764], [5.572, 0.468, 23.836], [5.536, 4.029, 20.167], [3.823, 3.911, 18.247], [0.171, 9.038, 18.101], [7.234, 2.811, 19.657], [8.952, 1.535, 19.449], [0.314, 5.398, 22.026], [3.815, 6.872, 23.41], [2.089, 10.309, 18.271], [9.068, 9.53, 22.303], [4.864, 2.389, 16.45], [7.289, 8.008, 19.688], [5.66, 6.736, 19.926], [9.315, 5.13, 18.158], [5.448, 4.685, 16.386], [9.065, 5.72, 23.843], [0.316, 1.615, 23.413], [5.568, 9.533, 22.307], [5.463, 1.448, 20.186], [5.567, 5.724, 23.839], [2.094, 6.676, 19.968], [3.919, 9.264, 18.245], [2.027, 3.994, 20.143], [7.32, 0.147, 22.015], [5.566, 2.911, 23.787], [9.068, 2.907, 23.795], [2.066, 9.536, 22.304], [2.064, 8.164, 23.776], [0.316, 8.124, 21.823], [7.318, 6.869, 23.412], [0.316, 0.15, 22.017], [9.067, 4.279, 22.32], [7.326, 2.87, 21.834], [5.563, 8.165, 23.782], [1.989, 9.213, 20.037], [3.818, 8.124, 21.824], [0.522, 3.785, 18.035], [7.264, 0.301, 15.282], [3.825, 6.479, 18.128], [9.164, 9.233, 20.177], [5.484, 0.135, 18.618], [5.79, 7.526, 12.517], [7.322, 8.119, 21.826], [3.816, 5.397, 22.027], [6.31, 2.119, 18.015], [3.82, 0.15, 22.02], [5.567, 4.285, 22.318], [2.069, 2.91, 23.787], [2.062, 6.054, 16.133], [9.246, 3.998, 20.084], [7.402, 4.495, 18.411], [0.315, 6.871, 23.409], [1.957, 9.431, 16.381], [2.176, 5.314, 18.426], [9.066, 0.464, 23.833], [8.916, 6.746, 19.531], [7.319, 5.396, 22.026], [2.064, 4.283, 22.316], [3.819, 2.872, 21.83], [9.091, 3.941, 16.357], [5.04, 2.832, 12.253], [0.498, 1.166, 17.955], [3.911, 9.622, 15.37], [3.284, 9.829, 13.257], [6.064, 9.328, 14.393], [0.471, 6.413, 18.131], [5.506, 5.286, 18.419], [4.416, 7.392, 14.822], [7.002, 6.952, 14.992], [3.999, 1.23, 15.046], [3.292, 3.512, 15.632], [0.53, 7.618, 15.956], [2.055, 1.408, 19.923], [6.568, 2.252, 15.28], [10.351, 2.402, 16.361], [3.86, 7.833, 19.712], [7.291, 4.378, 15.128], [3.711, 1.282, 17.99], [2.715, 2.386, 13.875], [3.674, 5.392, 15.111], [5.675, 0.1, 16.569]]}, "structure_after_r2SCAN": {"cell_angstrom": [10.5, 10.5, 29.0], "elements": "O O O O O Si Si O Si Si Si Si O O O O O O Si O O O Si O Si Si O Si Si O O O O O O Si O O O O Si O O O O Si Si Si O O O Si Si Si O O O O O O O Si O O O Si O O Si Si O O Hf Hf O Hf Hf O Hf O O O O O Hf O O O O Hf O O Hf Hf Hf Hf Hf O Hf O O Hf Hf O O O O O O O O Hf O O Hf O Hf O O O O O Hf O O Hf O O O O O Hf O O O O Hf O Hf O O O Hf O O O O Y O O O Zr O O O O Y O O Zr Zr Y O Y Zr O", "tags": "1110001010101101001111000100110001011100111010110101001111011100011100002121211222111211111221211111222121112222222222212111111221222111211212221111111111111111111111", "positions_angstrom": [[7.051, 1.215, 11.172], [1.162, 7.914, 9.439], [8.189, 8.864, 16.104], [3.056, 2.138, 5.279], [9.836, 2.84, 7.572], [6.588, 8.017, 8.529], [5.726, 7.645, 14.014], [6.633, 6.939, 7.325], [2.722, 8.263, 9.308], [5.746, 5.693, 6.837], [5.932, 4.075, 12.489], [9.728, 3.36, 6.018], [8.823, 10.014, 10.682], [8.758, 0.821, 16.34], [7.892, 8.933, 8.374], [1.83, 0.455, 11.473], [4.562, 0.267, 6.447], [6.863, 2.815, 7.512], [6.619, 6.554, 11.422], [9.77, 1.542, 11.83], [6.005, 5.071, 11.172], [6.643, 7.355, 9.982], [1.737, 2.535, 6.113], [1.404, 1.349, 7.189], [3.181, 6.99, 6.692], [0.693, 6.424, 9.924], [0.522, 5.616, 8.521], [4.098, 9.515, 7.313], [8.399, 0.684, 11.92], [8.862, 6.331, 16.399], [2.936, 9.624, 8.465], [5.341, 8.984, 8.202], [10.031, 4.957, 6.143], [7.39, 3.676, 12.977], [1.696, 6.51, 6.291], [0.755, 1.632, 11.215], [3.262, 8.626, 10.773], [10.172, 7.279, 13.687], [3.284, 7.019, 8.327], [5.412, 4.876, 8.198], [3.213, 10.005, 11.683], [0.554, 1.707, 9.624], [5.197, 4.823, 13.697], [1.871, 3.975, 6.881], [1.453, 3.005, 11.727], [6.883, 3.196, 5.917], [9.624, 6.448, 12.446], [1.354, 4.621, 12.152], [3.531, 8.483, 6.19], [2.44, 4.68, 13.318], [0.426, 2.668, 5.157], [7.614, 7.356, 16.259], [5.512, 3.273, 8.312], [0.095, 1.511, 8.145], [9.954, 6.832, 10.848], [8.01, 6.434, 12.232], [1.719, 5.542, 10.836], [10.317, 4.941, 12.535], [6.562, 4.777, 5.788], [4.454, 0.43, 11.078], [8.131, 0.161, 13.362], [8.773, 9.953, 9.137], [9.449, 0.382, 8.047], [4.343, 6.039, 6.112], [8.344, 2.953, 5.31], [5.487, 1.662, 11.066], [5.471, 2.552, 9.718], [6.65, 7.075, 17.548], [0.892, 5.282, 6.983], [4.426, 1.811, 6.07], [4.299, 2.592, 7.493], [5.72, 2.302, 5.222], [7.195, 1.4, 23.262], [0.258, 2.357, 19.578], [1.942, 0.256, 23.682], [0.13, 7.584, 19.585], [3.694, 1.407, 23.262], [7.198, 9.579, 18.439], [9.05, 10.214, 18.091], [1.939, 5.51, 23.69], [0.192, 2.66, 21.683], [8.942, 7.95, 23.631], [5.388, 9.029, 20.064], [0.728, 1.976, 14.606], [3.644, 2.37, 19.624], [5.447, 0.256, 23.685], [5.422, 3.835, 20.022], [3.727, 3.729, 18.104], [0.059, 8.839, 17.962], [7.12, 2.618, 19.518], [8.836, 1.349, 19.315], [0.189, 5.185, 21.875], [3.69, 6.66, 23.26], [1.968, 10.126, 18.159], [8.942, 9.318, 22.153], [4.757, 2.243, 16.35], [7.168, 7.82, 19.546], [5.543, 6.544, 19.798], [9.203, 4.921, 18.024], [5.347, 4.543, 16.266], [8.94, 5.508, 23.693], [0.191, 1.403, 23.263], [5.443, 9.321, 22.157], [5.345, 1.253, 20.045], [5.442, 5.512, 23.689], [1.978, 6.481, 19.81], [3.791, 9.081, 18.084], [1.909, 3.793, 19.988], [7.194, -0.065, 21.865], [5.441, 2.698, 23.637], [8.943, 2.695, 23.645], [1.941, 9.324, 22.153], [1.939, 7.951, 23.626], [0.191, 7.911, 21.673], [7.192, 6.657, 23.262], [0.191, -0.062, 21.867], [8.942, 4.067, 22.17], [7.201, 2.658, 21.684], [5.438, 7.952, 23.632], [1.869, 9.01, 19.894], [3.693, 7.912, 21.674], [0.424, 3.584, 17.883], [7.161, 0.156, 15.19], [3.722, 6.297, 17.98], [9.05, 9.032, 20.023], [5.363, -0.059, 18.489], [5.677, 7.392, 12.415], [7.197, 7.907, 21.675], [3.691, 5.184, 21.877], [6.201, 1.925, 17.885], [3.695, -0.062, 21.869], [5.442, 4.072, 22.167], [1.944, 2.698, 23.637], [1.961, 5.895, 16.034], [9.134, 3.808, 19.921], [7.282, 4.296, 18.243], [0.19, 6.659, 23.259], [1.827, 9.285, 16.247], [2.064, 5.129, 18.279], [8.941, 0.251, 23.683], [8.786, 6.556, 19.374], [7.194, 5.184, 21.876], [1.939, 4.071, 22.166], [3.694, 2.66, 21.68], [9.01, 3.742, 16.217], [4.998, 2.724, 12.189], [0.378, 0.974, 17.827], [3.805, 9.484, 15.321], [3.224, 9.691, 13.204], [5.976, 9.208, 14.255], [0.344, 6.211, 17.994], [5.403, 5.111, 18.311], [4.306, 7.281, 14.725], [6.882, 6.814, 14.864], [3.903, 1.094, 14.944], [3.191, 3.381, 15.532], [0.417, 7.475, 15.878], [1.944, 1.205, 19.78], [6.464, 2.106, 15.168], [10.265, 2.214, 16.223], [3.739, 7.646, 19.565], [7.204, 4.23, 15.058], [3.596, 1.104, 17.851], [2.645, 2.282, 13.786], [3.614, 5.277, 15.063], [5.578, -0.074, 16.447]]}, "run_times": ["melt and quench of 2 cells with the learned potential PET-MAD, 64 runs (166 atoms): 2,063 to 6,118 s each on 4 vCPUs (AMD EPYC, Intel Xeon).", "r²SCAN relaxation, 128 runs (166 atoms): 125 to 1,102 s each on 16 vCPUs (AMD EPYC, Intel Xeon).", "HSE06 single point, 4 runs (166 atoms): 423 to 1,475 s each on 16 vCPUs (AMD EPYC, Intel Xeon)."]}